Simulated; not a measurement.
{"formula": "BaFeF4", "space_group": "Cmc2_1", "property": "lattice thermal conductivity", "of": {"temperature_K": 300}, "method": {"name": "the phonons' Boltzmann equation with three-phonon, four-phonon and isotope scattering but none by spins, and wave-like tunnelling between branches, on forces from r²SCAN+U", "program": "The DFT code, phono3py 4.13 and FourPhonon 1.3, with our own scripts for the force constants", "known_error": "In our tests near 300 K, some in PBEsol, crystals that were too anharmonic for this method or had imaginary modes came out at 0.3 to 4 times the measured value."}, "notes": ["An element's sites are numbered in the order in which the structure lists them.", "Wavevectors q are in the reciprocal axes of the conventional cell.", "The remaining notes are on the crystal's structure and ground state.", "In our tests on five chlorides and bromides, the gap in r²SCAN with a U was up to 1.5 eV too narrow. We have tested no fluoride, whose gap may be several eV too narrow.", "r²SCAN+U can choose the wrong magnetic order, or give one to a crystal that really has none."], "caution": "Some of these results are doubtful; see the notes after them.", "structure": {"cell": {"a": 4.292, "b": 14.912, "c": 5.719}, "sites": [["Ba", "4a", 0, 0.151, 0], ["Fe", "4a", 0, 0.4124, 0.0349], ["F", "4a", 0, 0.0829, 0.5388], ["F", "4a", 0, 0.3021, 0.2385], ["F", "4a", 0, 0.3248, 0.7626], ["F", "4a", 0, 0.4677, 0.3866]], "relaxed_in": "r²SCAN+U (U = 2.5 eV on Fe)", "starting_structure": "a measured one from the Crystallography Open Database"}, "values": {"conductivity_W_per_m_K": null}, "ground_state": {"method": "r²SCAN+U", "program": "dft", "energy_above_hull_meV_per_atom": 0, "magnetic_order": "antiferromagnetic"}, "notes_on_the_results": {"notes": ["The conductivity isn't settled, since at 300 K the calculated widths of its phonons are on average 9.7% of their frequencies, and we trust this perturbation theory only up to 8%. The fitted force constants give no imaginary phonon.", "The solution itself came to 1.18 W/(m K), as a mean over directions. That and the figures below may be far off, and count as no values. In our tests, crystals that were too anharmonic mostly came out at 0.4 to 0.9 times their measured conductivities, but CuI at 4 times. The force constants were fitted to the forces in 58 randomly displaced supercells, with Born charges found by perturbation theory with PBEsol+U, on the crystal as relaxed in that, with a U of 3.5 eV on Fe.", "By direction, the solution came to 1.48 W/(m K) along a, 1.00 along b and 1.05 along c.", "The forces are those of the antiferromagnetic state that was calculated, at 0 K. Its spins or orbitals then have less symmetry than the crystal, so the fit averages the force constants over their domains, and misses the harmonic forces by 0.7%. Heat that the spins carry is left out, and so is their scattering of phonons. That scattering would lower the lattice's part, above all where the spins are disordered. In our test at 300 K, MnF₂, MnO and MnTe, and NiO and Fe₂O₃ with a U, came out at 0.7 to 1.4 times their measured conductivities, but Cr₂O₃ at 3.4 times.", "The heat capacity is 2.44 MJ/(m³ K). In displacements as large as classical thermal motion's, the cubic forces are 23% of the harmonic ones. The strongest bonds set that figure, which says little of a loosely held atom. Over all the modes, most of which carry little heat, the phonons' widths are on average 9.7% of their frequencies. Four-phonon collisions make 20% of the scattering of those that carry the heat.", "Half of the heat is carried by phonons below 37 cm⁻¹, and nine tenths below 208, in a spectrum that reaches 515. Half is carried by free paths of over 11 nm, in modes that hold 0.42% of the heat capacity. Half is carried by phonons that are faster than 2.2 km/s, and half by those that live longer than 4.9 ps. These medians follow whichever modes still carry the heat, so more scattering can raise them.", "By frequency, in steps of 50 cm⁻¹ from zero, the shares of the heat are 66, 12, 7, 5, 4, 2 and 2%, with 3% above 350. By branch, counted from the lowest at each wavevector, the first 6 carry 19, 35, 16, 2, 2 and 1%, and the other 30 together 25%.", "These are the 8 modes with the largest shares of the heat on this mesh of 702 wavevectors, each with its number of equivalent wavevectors, its frequency, speed and lifetime, and their joint share: branch 2 at q = (0, 0, 1/9), ×2, 16 cm⁻¹, 2.5 km/s, 51 ps, 4.8%; branch 1 at q = (1/13, 0, 0), ×2, 14 cm⁻¹, 2.5 km/s, 53 ps, 4.4%; branch 3 at q = (1/13, 0, 0), ×2, 32 cm⁻¹, 5.3 km/s, 9.7 ps, 3.7%; branch 2 at q = (0, 1/3, 1/9), ×4, 23 cm⁻¹, 2.4 km/s, 21 ps, 3.4%; branch 2 at q = (1/13, 0, 0), ×2, 15 cm⁻¹, 2.4 km/s, 43 ps, 3.4%; branch 2 at q = (0, 1/3, 0), ×2, 17 cm⁻¹, 2.3 km/s, 32 ps, 3.2%; branch 3 at q = (1/13, 1/3, 0), ×4, 42 cm⁻¹, 4.3 km/s, 5.1 ps, 2.8%; branch 3 at q = (0, 1/3, 0), ×2, 29 cm⁻¹, 3.8 km/s, 9.5 ps, 2.5%. The modes nearest Γ also stand for the longer waves that the mesh misses, so their shares, and those of the lowest frequencies, depend on the mesh. The four-phonon rates are sampled at random, so the lifetime and share of a mode that is scattered mostly that way can be far off.", "It would be 22% higher without four-phonon scattering, the same with one isotope of each element, and the same by relaxation times, which treat every collision as resisting the flow. Tunnelling between modes gives 38% of it, or 0.44 W/(m K), which is left out of the shares of the heat above. Our own correction for the longest sound waves, which phono3py's mesh samples poorly, gives 10% of the conductivity. In grains of 100 nm, whose walls scatter every phonon, it is 1.03 W/(m K), or 87% as much. Of the heat in those grains, tunnelling aside, half is carried below 42 cm⁻¹ and nine tenths below 233, and the lowest three branches carry 63%. With the bulk crystal's tunnelling, the conductivity within such a grain is 1.29 W/(m K) along a, 0.88 along b and 0.92 along c. Tunnelling isn't calculated again for the mean values without four-phonon scattering, with one isotope of each element and in grains, but is held at 0.44 W/(m K).", "By the fitted force constants, the lowest optical mode at Γ is 61 cm⁻¹, with 64% of its kinetic energy on Ba and 26% on F; and the lowest mode of the waves that double the cell, at q = (1/2, 1/2, 1/2), is 26 cm⁻¹, with 67% of its kinetic energy on Ba and 32% on F (22% on F1). Under 40 cm⁻¹ the fit can be off by tens of cm⁻¹, and can hide a weak instability.", "At 300 K its phonons are strongly damped. Heat then also shifts their frequencies, which is left out, and can change the value by a third or more.", "A separate calculation of its harmonic spectrum, by frozen waves, found no imaginary mode at its own wavevectors."]}, "run_times": {"this_property": ["Drawing of randomly displaced supercells: 3 s on 4 vCPUs (AMD EPYC).", "r²SCAN+U single point, 62 runs (spin-polarised): from 35 s (72 atoms, 4 k-points) to 4.5 min (72 atoms, 6 k-points) on 16 vCPUs (AMD EPYC), summing to 1.7 h.", "PBEsol+U single point, 4 runs (24 atoms, spin-polarised): from 9 s (18 k-points, light settings) to 30 s (24 k-points) on 4 vCPUs (AMD EPYC), summing to 63 s.", "PBEsol+U single point (24 atoms, 120 k-points, spin-polarised): 18 s on 16 vCPUs (AMD EPYC).", "PBEsol+U search for the lowest filling of the orbitals, 2 runs (24 atoms, 8 k-points, spin-polarised, light settings): 9 to 32 s each on 4 vCPUs (AMD EPYC).", "PBEsol+U relaxation (24 atoms, 24 k-points, spin-polarised, 6 steps): 13 s on 16 vCPUs (AMD EPYC).", "PBEsol+U single point with band energies, 2 runs (24 atoms, 120 k-points, spin-polarised): 21 s (bands at 19 k-points) and 3.0 min (bands at 85 k-points) on 16 vCPUs.", "PBEsol+U DFPT permittivity and Born charges with their ground state (24 atoms, 24 k-points, spin-polarised): 3.3 min on 16 vCPUs (AMD EPYC).", "phono3py and FourPhonon, phonon Boltzmann transport with three-phonon scattering and randomly sampled four-phonon processes, after a fit of force constants to given forces (12 atoms, 702 three-phonon q-points): 5.8 min on 16 vCPUs (AMD EPYC).", "Together these used 31 vCPU-hours."]}}